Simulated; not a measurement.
{"formula": "MgRuP", "space_group": "P4/nmm", "property": "Mössbauer parameters", "of": {"nucleus": "99Ru"}, "method": {"name": "r²SCAN", "program": "dft", "known_error": "In our tests its isomer shifts missed 11 measured ones by 0.06 mm/s on average, of a range of 1.9."}, "notes": ["The parameters are for atoms at rest. Velocities are for the γ ray of 89.4 keV. The coupling is eQVzz, for the excited level's tabulated quadrupole moment Q of +231 mb (Stone, IAEA, INDC(NDS)-0833, 2021).", "The isomer shift is against Ru metal, from the density at the nucleus by a straight line that is fitted to the measured shifts of 11 sites. Four of those are complex ions, which we calculated in salts of our own choice. We haven't compared this nucleus's calculated couplings with measured ones."], "caution": "The crystal's structure or ground state is in some doubt; see the notes after the results.", "values": {"sites": {"Ru": {"isomer_shift_mm_per_s": -0.44, "quadrupole_coupling_mm_per_s": 0.16, "Vzz_1e21_V_per_m2": 2.13, "asymmetry": 0, "Vzz_axis": "along c"}}}, "structure": {"origin_choice": 2, "cell": {"a": 4.025, "c": 5.78}, "sites": [["Mg", "2c", 0.25, 0.25, 0.3335], ["Ru", "2a", 0.75, 0.25, 0], ["P", "2c", 0.25, 0.25, 0.7818]], "relaxed_in": "r²SCAN", "starting_structure": "a calculated one from the Alexandria database"}, "ground_state": {"method": "r²SCAN", "program": "dft", "energy_above_hull_meV_per_atom": 51, "magnetic_order": "none"}, "notes_on_the_results": {"notes": ["By Löwdin's projections, Ru's d orbitals hold 7.72 electrons, and dxy + dx²−y² − (dxz + dyz)/2 − dz² is −0.23, with z along the axis of Vzz. These counts move charge from anions to cations, so they compare only between sites with like neighbours, and to about 0.03 electron. A positive imbalance makes Vzz more positive, but uneven p orbitals, which aren't counted, often outweigh it.", "The remaining notes are on the crystal's structure and ground state.", "The crystal lies 51 meV per atom above another structure of this formula, one from OQMD in space group Pnma."]}, "run_times": {"this_property": ["r²SCAN single point with electric field gradients (6 atoms, 4,000 k-points): 14 s on 16 vCPUs (Intel Xeon).", "r²SCAN single point with electric field gradients (6 atoms, 1,936 k-points): 26 s on 4 vCPUs (Intel Xeon).", "r²SCAN single point (6 atoms, 864 k-points): 20 s on 4 vCPUs (Intel Xeon).", "Together these used 6.8 vCPU-minutes."]}}